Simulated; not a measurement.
{"material": "amorphous SiO₂/largely crystalline HfO₂ with an oxide layer of 75% Ge and 25% Y", "family": "dipole layers between amorphous silica and largely crystalline hafnia", "design": {"dopant": "Ge", "codopant": "Y", "share": 25}, "added_cations_1e14_per_cm2": {"Ge": 5.44, "Y": 1.81}, "method": "Learned potentials made this structure. NEP89 quenched the two films, and PET-MAD relaxed them, and then, with every mass set to 25 u, melted the middle of the stack at 5000 K, held it at 3200 K for 4.5 ps, cooled it to 1400 K in 9 ps and then to 100 K, and relaxed it. r²SCAN at 500 eV (PAW, Γ point, dipole correction) then relaxed it for up to 12 steps, towards 0.12 eV/Å. Atoms tagged 0 stayed where the potentials put them, and those tagged 2 moved as one body. The undoped stacks' and crystalline oxides' values were calculated beforehand in the DFT code, with the same PAW files. A threshold shift is the vacuum step of a blank, which is the same stack with a layer of HfO₂, less this stack's.", "check_against_measurements": "This method missed its check: for six elements, differences between mean shifts were 0.32 V off, where 0.25 was allowed and predicting no change gives 0.44. That supports a large change's direction, and not its size. The other quantities are unchecked. No measured shift was compared for Ge. Measured with Y alone, in other stacks: −0.14 V for 0.1 nm of its oxide, and −0.22 V for 0.7 nm (Zheng et al., IEEE Transactions on Electron Devices, 2022).", "limits": "There is no silicon channel, gate metal or fixed charge, and the layer was put at the interface by hand. The potentials have no explicit long-range electrostatics. PET-MAD's energies favour large dipoles more than r²SCAN's do, so it probably exaggerates differences between layers. The slab's free faces can set its gap. The melt's height is fixed by an assumed volume for each oxide, which the added thickness mostly repeats.", "note": "This is one small glass. Its step scatters from glass to glass by 0.6 to 1.2 V, depending on the layer, so only the mean of many is a prediction. A state's shares are as the DFT code divides it among the atoms, and another division would give other shares.", "zero_of_the_shifts": "The blank only adds HfO₂ to HfO₂, which should shift nothing, yet its vacuum step lies 0.26 ± 0.05 V from that of the stack with no layer, for an unknown cause. So the zero of these shifts is unsure by about that much, and those from the blank were mostly more negative than the measured ones. This layer's mean shift is negative from the blank and positive from the stack with no layer, so the calculation doesn't show which way it moves a threshold.", "threshold_shift_of_all_cells_V": {"mean": -0.084, "standard_error": 0.071, "cells": 126, "mean_from_the_stack_with_no_layer": 0.177}, "r2SCAN": {"vacuum_step_hafnia_less_silica_eV": -0.632, "slab_gap_eV": 4.111, "highest_filled_state_shares": {"Si": 0.0, "O": 0.96, "Hf": 0.03, "Y": 0.0, "Ge": 0.01}, "lowest_empty_state_shares": {"Si": 0.03, "O": 0.57, "Hf": 0.18, "Y": 0.01, "Ge": 0.21}, "threshold_shift_V": -0.841, "largest_force_left_eV_per_angstrom": 0.083, "dopants": {"Ge": {"effective_coordination_number": 4.23, "oxygen_bond_angstrom": 1.786, "share_of_its_oxygens_on_Si": 0.17, "share_of_its_oxygens_on_Hf": 0.65}, "Y": {"effective_coordination_number": 6.34, "oxygen_bond_angstrom": 2.337, "share_of_its_oxygens_on_Si": 0.33, "share_of_its_oxygens_on_Hf": 0.67}}, "Si_O_Si_bridges": 43, "oxygens_on_one_Si": 10, "O_O_bonds": 0}, "structure_from_the_learned_potentials": {"cell_angstrom": [10.5, 10.5, 29.0], "elements": "Si Si O O O O O Si O O Si O O O Si O O O Si O O Si Si O O O O Si O O O O Si O Si O Si O Si O O O O O Si O Si Si Si O O Si Si O O O O O O Si O O O O O Si O Si Si O Si O O O O Hf O Hf Hf Hf O O O O O O Hf Hf Hf O O O Hf Hf Hf O O O O O Hf O O O O Hf Hf O O Hf O Hf O O O Hf Hf O O O Hf Hf O O Hf O Hf Hf O Hf O Hf O O O O O O O O O O O O O O Y O O O O Ge O O O O O O O O Ge O Ge Ge Y Ge Ge", "tags": "00011101010000001100100100011011000111101101111110000000010110110001011022212212211211211212211211212222111122221212121212111122212211111111222211111111111111111111111", "positions_angstrom": [[7.484, 8.54, 6.177], [7.099, 0.85, 6.166], [1.597, 6.34, 5.835], [5.89, 0.198, 12.07], [5.557, 4.204, 12.184], [9.383, 0.545, 14.002], [4.735, 9.194, 8.844], [2.392, 9.427, 13.819], [6.748, 2.186, 5.3], [10.158, 0.739, 11.196], [2.865, 2.581, 6.302], [6.34, 3.605, 7.41], [8.898, 7.745, 6.224], [1.711, 3.65, 5.866], [1.023, 4.974, 6.477], [5.766, 0.5, 7.066], [5.508, 6.938, 14.656], [8.187, 4.236, 11.661], [5.43, 6.338, 5.941], [4.28, 2.982, 5.662], [6.724, 2.373, 10.79], [6.027, 9.98, 8.316], [9.657, 0.68, 7.996], [0.093, 3.132, 11.438], [5.428, 6.012, 7.556], [2.886, 7.628, 7.792], [1.308, 4.886, 8.079], [3.922, 4.18, 12.16], [1.529, 6.568, 10.327], [9.919, 5.189, 6.285], [6.709, 0.183, 9.573], [10.212, 5.622, 12.542], [6.574, 5.019, 8.193], [10.076, 2.051, 8.79], [5.82, 3.424, 5.869], [1.829, 1.725, 10.052], [5.875, 1.03, 10.665], [1.621, 0.432, 18.179], [1.61, 7.999, 11.107], [6.456, 7.503, 5.511], [4.425, 1.347, 9.982], [9.962, 5.061, 9.926], [7.07, 8.876, 7.726], [2.272, 8.133, 12.628], [6.717, 3.941, 11.108], [6.437, 4.811, 9.77], [9.735, 4.576, 11.434], [3.327, 3.26, 15.167], [9.584, 9.772, 10.702], [3.097, 2.569, 7.902], [2.08, 8.963, 5.706], [1.762, 10.338, 6.536], [2.645, 7.499, 6.187], [8.332, 1.097, 7.186], [2.472, 10.2, 7.98], [7.482, 9.965, 5.366], [10.321, 6.966, 8.236], [2.63, 8.864, 10.217], [4.007, 6.961, 5.498], [0.615, 5.897, 9.166], [3.403, 3.346, 13.484], [2.395, 1.121, 5.782], [9.492, 9.987, 9.092], [3.446, 3.613, 10.663], [0.201, 0.15, 6.866], [9.241, 6.435, 7.114], [7.943, 5.784, 7.806], [0.266, 1.955, 10.277], [3.154, 8.936, 8.714], [0.15, 8.646, 11.119], [3.23, 2.378, 9.567], [5.884, 4.93, 5.213], [5.575, 4.15, 21.77], [5.577, 7.65, 21.764], [8.103, 0.657, 21.964], [0.23, 7.567, 19.627], [8.1, 7.655, 21.961], [4.319, 0.65, 23.348], [2.909, 9.415, 18.438], [9.568, 4.152, 23.359], [2.849, 7.647, 21.954], [4.178, 5.705, 19.049], [1.492, 5.926, 20.153], [0.328, 0.663, 21.766], [5.684, 7.932, 11.869], [1.558, 7.804, 18.023], [4.32, 4.148, 23.353], [2.841, 5.892, 17.313], [8.382, 9.31, 18.087], [5.608, 2.402, 23.727], [9.483, 5.824, 19.572], [0.324, 4.15, 21.776], [9.569, 7.653, 23.348], [5.555, 4.232, 19.535], [8.298, 5.734, 17.869], [3.169, 2.396, 23.782], [9.482, 7.561, 17.844], [10.233, 3.846, 14.394], [0.36, 9.405, 23.71], [9.524, 9.24, 19.768], [1.737, 9.401, 22.243], [0.326, 7.649, 21.766], [2.853, 0.653, 21.957], [3.17, 9.398, 23.768], [6.617, 5.993, 20.142], [0.112, 3.524, 16.425], [0.379, 4.289, 19.672], [9.534, 7.208, 14.702], [8.419, 5.908, 23.781], [9.572, 0.654, 23.351], [5.579, 0.66, 21.768], [1.733, 2.4, 22.256], [9.39, 5.169, 16.303], [5.608, 9.401, 23.715], [1.573, 6.338, 15.853], [6.985, 5.903, 22.253], [0.321, 0.522, 19.618], [8.1, 4.154, 21.973], [7.457, 10.174, 16.341], [3.17, 5.903, 23.779], [0.354, 7.86, 16.132], [6.987, 9.405, 22.251], [1.025, 2.404, 20.095], [8.227, 9.296, 11.383], [5.208, 7.458, 19.545], [3.479, 5.706, 12.361], [4.317, 7.648, 23.343], [1.732, 5.898, 22.255], [8.421, 9.404, 23.779], [4.34, 7.308, 13.132], [0.359, 5.905, 23.727], [6.984, 2.404, 22.258], [4.474, 0.034, 17.392], [4.425, 2.804, 18.616], [6.644, 8.55, 18.66], [2.054, 0.333, 13.184], [1.361, 4.444, 17.87], [6.744, 4.55, 17.978], [8.861, 0.855, 18.79], [7.025, 2.709, 20.036], [8.421, 2.403, 23.787], [5.608, 5.902, 23.72], [0.36, 2.4, 23.73], [2.849, 4.149, 21.97], [9.276, 3.55, 18.362], [3.615, 4.633, 15.99], [0.548, 1.811, 13.535], [6.735, 1.904, 17.344], [7.299, 7.232, 16.49], [7.759, 5.525, 14.002], [7.246, 8.756, 14.008], [7.915, 2.344, 18.559], [1.507, 9.336, 20.137], [9.883, 9.692, 16.618], [4.102, 9.027, 19.915], [3.946, 9.048, 14.232], [4.093, 7.773, 17.476], [1.783, 2.722, 15.418], [9.537, 1.902, 16.309], [1.474, 9.084, 15.074], [7.349, 7.056, 14.732], [4.419, 2.174, 15.702], [8.961, 0.365, 15.655], [4.958, 1.758, 17.34], [5.515, 8.887, 16.183], [9.526, 5.462, 14.226], [6.796, 9.196, 12.349]]}, "structure_after_r2SCAN": {"cell_angstrom": [10.5, 10.5, 29.0], "elements": "Si Si O O O O O Si O O Si O O O Si O O O Si O O Si Si O O O O Si O O O O Si O Si O Si O Si O O O O O Si O Si Si Si O O Si Si O O O O O O Si O O O O O Si O Si Si O Si O O O O Hf O Hf Hf Hf O O O O O O Hf Hf Hf O O O Hf Hf Hf O O O O O Hf O O O O Hf Hf O O Hf O Hf O O O Hf Hf O O O Hf Hf O O Hf O Hf Hf O Hf O Hf O O O O O O O O O O O O O O Y O O O O Ge O O O O O O O O Ge O Ge Ge Y Ge Ge", "tags": "00011101010000001100100100011011000111101101111110000000010110110001011022212212211211211212211211212222111122221212121212111122212211111111222211111111111111111111111", "positions_angstrom": [[7.484, 8.54, 6.177], [7.099, 0.85, 6.166], [1.597, 6.34, 5.835], [5.888, 0.314, 12.044], [5.45, 4.12, 12.101], [8.759, 0.39, 13.571], [4.735, 9.194, 8.844], [2.169, 9.416, 13.77], [6.748, 2.186, 5.3], [10.055, 0.735, 11.152], [2.865, 2.581, 6.302], [6.34, 3.605, 7.41], [8.898, 7.745, 6.224], [1.711, 3.65, 5.866], [1.023, 4.974, 6.477], [5.766, 0.5, 7.066], [5.213, 6.932, 14.396], [8.14, 4.177, 11.614], [5.43, 6.338, 5.941], [4.28, 2.982, 5.662], [6.696, 2.419, 10.612], [6.027, 9.98, 8.316], [9.657, 0.68, 7.996], [0.042, 3.123, 11.404], [5.428, 6.012, 7.556], [2.886, 7.628, 7.792], [1.308, 4.886, 8.079], [3.824, 4.236, 11.976], [1.46, 6.53, 10.319], [9.919, 5.189, 6.285], [6.692, 0.189, 9.568], [10.08, 5.678, 12.441], [6.574, 5.019, 8.193], [10.076, 2.051, 8.79], [5.82, 3.424, 5.869], [1.806, 1.688, 10.055], [5.844, 1.08, 10.614], [1.141, 0.334, 17.763], [1.509, 7.976, 11.05], [6.456, 7.503, 5.511], [4.374, 1.339, 9.974], [9.907, 5.005, 9.858], [7.07, 8.876, 7.726], [2.068, 8.102, 12.596], [6.659, 3.949, 11.065], [6.411, 4.886, 9.769], [9.674, 4.555, 11.378], [2.984, 3.269, 14.857], [9.495, 9.762, 10.647], [3.097, 2.569, 7.902], [2.08, 8.963, 5.706], [1.762, 10.338, 6.536], [2.645, 7.499, 6.187], [8.332, 1.097, 7.186], [2.472, 10.2, 7.98], [7.482, 9.965, 5.366], [10.321, 6.966, 8.236], [2.613, 8.805, 10.215], [4.007, 6.961, 5.498], [0.573, 5.864, 9.154], [3.151, 3.428, 13.215], [2.395, 1.121, 5.782], [9.445, 9.974, 9.044], [3.384, 3.682, 10.479], [0.201, 0.15, 6.866], [9.241, 6.435, 7.114], [7.943, 5.784, 7.806], [0.249, 1.942, 10.273], [3.154, 8.936, 8.714], [0.075, 8.646, 11.01], [3.188, 2.362, 9.535], [5.884, 4.93, 5.213], [5.162, 4.065, 21.373], [5.164, 7.565, 21.366], [7.689, 0.572, 21.567], [-0.175, 7.5, 19.283], [7.686, 7.57, 21.564], [3.905, 0.565, 22.95], [2.479, 9.36, 18.049], [9.155, 4.067, 22.962], [2.435, 7.562, 21.557], [3.808, 5.599, 18.682], [1.1, 5.853, 19.762], [-0.086, 0.578, 21.369], [5.574, 8.082, 11.648], [1.183, 7.681, 17.689], [3.906, 4.063, 22.956], [2.429, 5.816, 16.994], [7.976, 9.276, 17.759], [5.195, 2.317, 23.33], [9.098, 5.714, 19.221], [-0.089, 4.065, 21.379], [9.155, 7.568, 22.951], [5.15, 4.127, 19.2], [7.86, 5.694, 17.608], [2.756, 2.311, 23.385], [9.103, 7.511, 17.546], [9.787, 3.785, 14.118], [-0.053, 9.32, 23.313], [9.106, 9.2, 19.43], [1.323, 9.316, 21.846], [-0.087, 7.564, 21.369], [2.439, 0.568, 21.56], [2.756, 9.313, 23.371], [6.257, 5.92, 19.653], [-0.261, 3.467, 16.119], [0.01, 4.184, 19.298], [9.131, 7.205, 14.496], [8.005, 5.823, 23.384], [9.158, 0.569, 22.954], [5.166, 0.575, 21.371], [1.319, 2.315, 21.859], [8.98, 5.111, 16.044], [5.195, 9.316, 23.318], [1.065, 6.149, 15.546], [6.571, 5.818, 21.856], [-0.122, 0.472, 19.23], [7.687, 4.068, 21.576], [7.009, 10.122, 16.054], [2.757, 5.818, 23.382], [0.008, 7.796, 15.897], [6.574, 9.32, 21.854], [0.67, 2.313, 19.722], [8.148, 9.204, 11.272], [4.778, 7.411, 19.159], [3.471, 5.791, 12.072], [3.904, 7.562, 22.946], [1.319, 5.812, 21.858], [8.008, 9.319, 23.382], [4.188, 7.441, 12.841], [-0.054, 5.82, 23.33], [6.571, 2.319, 21.861], [4.031, -0.016, 17.051], [4.036, 2.735, 18.254], [6.232, 8.554, 18.362], [1.634, 0.263, 13.157], [1.025, 4.336, 17.535], [6.542, 4.198, 17.72], [8.438, 0.824, 18.352], [6.602, 2.564, 19.695], [8.007, 2.318, 23.39], [5.195, 5.817, 23.322], [-0.053, 2.315, 23.333], [2.436, 4.064, 21.573], [9.004, 3.36, 17.98], [3.3, 4.626, 15.696], [0.039, 1.687, 13.467], [6.322, 1.778, 16.942], [6.904, 7.108, 16.291], [7.448, 5.525, 13.72], [6.983, 8.734, 13.889], [7.453, 2.358, 18.16], [1.083, 9.267, 19.734], [9.416, 9.566, 16.182], [3.663, 8.963, 19.533], [3.772, 9.16, 14.022], [3.708, 7.696, 17.16], [1.437, 2.774, 15.096], [9.376, 1.721, 15.706], [1.397, 8.964, 15.093], [7.062, 7.021, 14.523], [4.027, 2.13, 15.358], [8.472, 0.243, 15.255], [4.56, 1.687, 16.974], [5.143, 8.849, 15.912], [9.208, 5.45, 14.035], [6.722, 9.272, 12.237]]}, "run_times": ["melt and quench of 2 cells with the learned potential PET-MAD, 64 runs (167 atoms): 2,322 to 6,673 s each on 4 vCPUs (AMD EPYC, Intel Xeon).", "r²SCAN relaxation, 127 runs (167 atoms): 107 to 737 s each on 16 vCPUs (AMD EPYC, Intel Xeon).", "HSE06 single point, 4 runs (167 atoms): 471 to 529 s each on 16 vCPUs (AMD EPYC)."]}